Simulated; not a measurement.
{"formula": "C16H12N3O4Re", "space_group": "P-1", "property": "relaxed structure and formation energy", "method": {"name": "r²SCAN+rVV10", "program": "dft", "known_error": "On molecular and organic crystals with hydrogen in our tests, none with a Hubbard U, it put 14 formation energies 0.1 eV per atom below their measured enthalpies, and made volumes 5% too small, on average. Its competing phases and elements may have used any of our builds. Put on one zero, their energies agreed within 0.13 meV per atom in nine of ten, but about one magnetic run in fifty ended in another state."}, "notes": ["The values with spin–orbit coupling rest on a further run, with no atom moved. All the others leave it out.", "The hull is built from a list of measured and predicted phases of these elements, in the same method. Most of those were relaxed by a learned potential and then loosely by DFT, which in a few left the potential's cell as it was.", "In our tests the cohesive energies of 22 transition metals missed by 0.4 eV per atom on average, and a compound carries its elements' errors in proportion.", "The formation energy leaves out zero-point energy, which matters with so much hydrogen.", "The cohesive energy is relative to free atoms, and not to free molecules.", "An organic compound can lie far above the hull and still keep, since its bonds change only over high barriers.", "The groups are judged by their atoms' distances, and leave out bonds to metals.", "A label such as N1 counts that element's sites, in the structure's order.", "The formation energy is relative to N₂ molecules, H₂ molecules, hcp Re, graphite and O₂ molecules.", "Our list of phases has no other structure of this formula, so none was compared.", "In a crystal of molecules, the gap in r²SCAN+rVV10 was typically 35 to 45% narrower than by G₀W₀ in our tests."], "values": {"formation_energy_eV_per_atom": -0.237, "energy_above_hull_meV_per_atom": 202, "cohesive_energy_eV_per_atom": 5.38, "band_gap_eV": 2.52, "gap_is_direct": false, "least_direct_gap_eV": 2.57, "density_g_per_cm3": 2.15, "volume_Å3_per_atom": 10.67, "magnetic_order": "none", "formation_energy_with_spin_orbit_eV_per_atom": -0.235, "band_gap_with_spin_orbit_eV": 2.5, "least_direct_gap_with_spin_orbit_eV": 2.55, "covalent_groups_of_non_metals_per_formula_unit": {"C13H12N3O": 1, "CO": 3}, "dimensions_of_bonding": 0, "is_polar": false, "nearest_neighbours_Å": {"H–C": 1.08, "C–O": 1.16, "N–C": 1.34, "Re–C": 1.91}, "neighbours": {"N1, N2 and N3": "2 C at 1.34 to 1.46 Å (117 to 120° apart) and 1 Re at 2.14 to 2.20 Å", "H1, H2, H3, H4, H5, H6, H7, H8, H9, H10, H11 and H12": "1 C at 1.08 to 1.09 Å", "Re": "3 C (2 at 1.91 and 1 at 1.92 Å) and 3 N (1 at 2.14, 1 at 2.19 and 1 at 2.20 Å) [ReC₃N₃ octahedron, angles 74 to 100°]", "C1 and C5": "1 N at 1.35 Å and 2 C at 1.38 to 1.51 Å", "C2, C3, C4, C7, C9 and C10": "1 H at 1.08 to 1.09 Å and 2 C at 1.38 to 1.39 Å (C–C–C 119 to 120°)", "C6": "1 H at 1.09 Å, 1 N at 1.46 Å and 2 C at 1.51 Å", "C8 and C11": "1 H at 1.08 Å, 1 N at 1.34 Å and 1 C at 1.38 Å (N–C–C 122°)", "C12": "1 O at 1.24 Å, 1 N at 1.34 Å (O–C–N 124°) and 1 C at 1.51 Å", "C13, C14 and C16": "1 O at 1.16 Å and 1 Re at 1.91 to 1.92 Å (O–C–Re 177 to 179°)", "C15": "3 H at 1.09 Å and 1 C at 1.51 Å", "O1, O2, O3 and O4": "1 C at 1.16 to 1.24 Å"}, "lowest_mixture_of_other_formulas": [{"formula": "C", "share_of_atoms": 0.396}, {"formula": "(NH4)2CO3·H2O", "space_group": "Pnma", "share_of_atoms": 0.236, "formation_energy_eV_per_atom": -0.855, "structure_is_from": "OQMD"}, {"formula": "NH4CH2O2N", "space_group": "Ibam", "share_of_atoms": 0.229, "formation_energy_eV_per_atom": -0.731, "structure_is_from": "the Materials Project"}, {"formula": "NH3·H2O", "space_group": "Pbca", "share_of_atoms": 0.097, "formation_energy_eV_per_atom": -0.675}, {"formula": "Re2C", "space_group": "P6_3/mmc", "share_of_atoms": 0.042, "formation_energy_eV_per_atom": -0.104, "structure_is_from": "the Materials Project"}], "energy_above_that_mixture_meV_per_atom": 202}, "structure": {"cell": {"a": 8.547, "b": 8.637, "c": 11.38, "alpha": 78.57, "beta": 90.15, "gamma": 69.31}, "sites": [["N", "2i", 0.1366, 0.5046, 0.1802], ["N", "2i", 0.1851, 0.3132, 0.4213], ["N", "2i", 0.2452, 0.1736, 0.2342], ["H", "2i", 0.0107, 0.8067, 0.7739], ["H", "2i", 0.0677, 0.1079, 0.9885], ["H", "2i", 0.1144, 0.8074, 0.357], ["H", "2i", 0.1135, 0.2808, 0.7119], ["H", "2i", 0.1459, 0.8107, 0.5756], ["H", "2i", 0.2057, 0.7136, 0.1267], ["H", "2i", 0.2355, 0.5258, 0.879], ["H", "2i", 0.2934, 0.2288, 0.9896], ["H", "2i", 0.3, 0.3585, 0.5634], ["H", "2i", 0.4532, 0.094, 0.7226], ["H", "2i", 0.4926, 0.8179, 0.1622], ["H", "2i", 0.4783, 0.9837, 0.8728], ["Re", "2i", 0.3667, 0.3297, 0.2873], ["C", "2i", 0.0157, 0.4383, 0.1793], ["C", "2i", 0.0331, 0.7696, 0.4204], ["C", "2i", 0.0473, 0.2356, 0.9405], ["C", "2i", 0.0502, 0.7725, 0.5413], ["C", "2i", 0.0624, 0.2672, 0.3826], ["C", "2i", 0.0683, 0.2587, 0.2513], ["C", "2i", 0.0936, 0.2788, 0.6185], ["C", "2i", 0.1062, 0.6646, 0.1214], ["C", "2i", 0.1414, 0.4684, 0.8795], ["C", "2i", 0.1727, 0.3033, 0.9411], ["C", "2i", 0.1991, 0.3211, 0.537], ["C", "2i", 0.2895, 0.0211, 0.2055], ["C", "2i", 0.4261, 0.5018, 0.3385], ["C", "2i", 0.4557, 0.8367, 0.6042], ["C", "2i", 0.4741, 0.9351, 0.1916], ["C", "2i", 0.4895, 0.6768, 0.8409], ["O", "2i", 0.1887, 0.9517, 0.1886], ["O", "2i", 0.3514, 0.9351, 0.5343], ["O", "2i", 0.4028, 0.6866, 0.9197], ["O", "2i", 0.4589, 0.6068, 0.3707]], "relaxed_in": "r²SCAN+rVV10", "before_relaxation": {"source": "a measured one from the Crystallography Open Database", "space_group": "P-1", "cell": {"a": 8.66, "b": 8.714, "c": 11.564, "alpha": 77.87, "beta": 88.86, "gamma": 70.19}, "sites": [["N", "2i", 0.14, 0.4986, 0.1823], ["N", "2i", 0.1894, 0.309, 0.42], ["N", "2i", 0.2448, 0.1708, 0.2347], ["H", "2i", 0.0005, 0.8076, 0.7641], ["H", "2i", 0.0581, 0.1355, 0.9778], ["H", "2i", 0.1042, 0.7928, 0.363], ["H", "2i", 0.1073, 0.2914, 0.6952], ["H", "2i", 0.1318, 0.8049, 0.5628], ["H", "2i", 0.1939, 0.7045, 0.1223], ["H", "2i", 0.2154, 0.5289, 0.8702], ["H", "2i", 0.2657, 0.2531, 0.9768], ["H", "2i", 0.2868, 0.3557, 0.5568], ["H", "2i", 0.4713, 0.09, 0.7428], ["H", "2i", 0.4776, 0.8405, 0.1517], ["H", "2i", 0.4982, 0.9815, 0.8756], ["Re", "2i", 0.3656, 0.327, 0.2834], ["C", "2i", 0.0204, 0.4307, 0.1836], ["C", "2i", 0.0303, 0.7657, 0.4187], ["C", "2i", 0.0397, 0.2472, 0.9366], ["C", "2i", 0.0454, 0.7743, 0.5363], ["C", "2i", 0.0669, 0.2621, 0.3856], ["C", "2i", 0.0709, 0.2533, 0.2562], ["C", "2i", 0.0949, 0.2834, 0.6155], ["C", "2i", 0.11, 0.657, 0.1231], ["C", "2i", 0.1324, 0.4798, 0.8734], ["C", "2i", 0.1625, 0.3164, 0.9356], ["C", "2i", 0.2021, 0.3208, 0.5328], ["C", "2i", 0.2845, 0.0243, 0.2017], ["C", "2i", 0.4316, 0.4948, 0.3327], ["C", "2i", 0.4558, 0.8384, 0.6157], ["C", "2i", 0.4639, 0.941, 0.182], ["C", "2i", 0.4924, 0.6749, 0.8463], ["O", "2i", 0.1834, 0.9561, 0.1857], ["O", "2i", 0.3495, 0.935, 0.5527], ["O", "2i", 0.4068, 0.6803, 0.9239], ["O", "2i", 0.4714, 0.5934, 0.3641]]}}, "measured": ["Measured at 120 K: a = 8.660 Å, b = 8.714 Å, c = 11.564 Å, α = 77.87°, β = 88.86° and γ = 70.19° (Griffiths et al., Dalton transactions, 2011; COD 7016913). The relaxed volume is 4.2% smaller. In the measured cell, the relaxed fractional coordinates put every atom but H within 0.22 Å of its measured place, and every H within 0.28 Å. A measured place of H is often rough, above all where it was found with X-rays, which hardly see H and put it too near the atom that it is bonded to."], "notes_on_the_results": {"notes": ["DFT reaches this structure both by itself and after a learned potential has taken the relaxation's first steps. No distortion of lower symmetry was looked for, except any that an order of spins or orbitals brings, so the crystal may be unstable against one.", "The strongest bonds, judged by their lengths, form separate ReC₁₆O₄N₃H₁₂ groups, and the shortest contact between those is H–O at 2.26 Å. Between atoms other than H it is C–O at 3.04 Å.", "No moments survive from a start with parallel spins.", "The band gap is indirect, from the zone-boundary point k = (0, 0, 0.5) to the zone-boundary point k = (0.5, 0.5, 0). The least direct gap lies at the zone-boundary point k = (0.5, 0.5, 0). Here k is in the reciprocal axes of the conventional cell."]}, "run_times": {"relaxation_and_ground_state": ["The learned potential PET-MAD, first guess at the structure, which DFT may not use (72 atoms): 72 s on 4 vCPUs (AMD EPYC).", "r²SCAN+rVV10 single point, 3 runs (72 atoms): from 9 s (12 k-points) to 18 s (18 k-points, spin-polarised) on 16 vCPUs (AMD EPYC), summing to 40 s.", "r²SCAN+rVV10 relaxation, 4 runs (72 atoms): from 12 s (18 k-points, 2 steps) to 41 s (12 k-points, 17 steps) on 16 vCPUs (AMD EPYC), summing to 1.8 min.", "r²SCAN+rVV10 single point with band energies, 2 runs (72 atoms, 18 k-points): 38 s (bands at 53 k-points) and 43 s (bands at 95 k-points) on 16 vCPUs (AMD EPYC).", "r²SCAN+rVV10+SOC single point with band energies (72 atoms, 12 k-points, bands at 13 k-points): 24 s on 16 vCPUs (AMD EPYC).", "Together these used 73 vCPU-minutes."]}}